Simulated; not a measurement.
{"formula": "ScRhSb", "space_group": "Pnma", "property": "electric field gradients and quadrupole couplings", "method": {"name": "r²SCAN", "program": "dft", "known_error": "In our tests on 74 crystals, 83 quadrupole couplings of various elements lay typically 10% from the measured ones, and within 25% four times in five, though small ones can be far off."}, "notes": ["The gradients are for atoms at rest. Vzz is the tensor's principal value of largest size. A coupling is the size of eQVzz/h, for the isotope's tabulated quadrupole moment Q (Stone, IAEA, INDC(NDS)-0833, 2021).", "Spin–orbit coupling is left out, which can move the gradients at and beside Sb. In our tests it moved some heavy elements' by next to nothing, and Bi's in Bi₂Se₃ by over half."], "caution": "Some of these results are doubtful; see the notes after them.", "values": {"sites": {"Sc": {"Vzz_1e21_V_per_m2": -0.62, "asymmetry": 0.79, "isotope": "45Sc", "quadrupole_coupling_size_MHz": 3.29, "highest_NQR_line_MHz": 0.657}, "Rh": {"Vzz_1e21_V_per_m2": 3.84, "asymmetry": 0.14}, "Sb": {"Vzz_1e21_V_per_m2": 8.16, "asymmetry": 0.27, "Vzz_axis": "towards a neighbouring Rh", "isotope": "121Sb", "quadrupole_coupling_size_MHz": 107, "highest_NQR_line_MHz": 31.7}}}, "structure": {"cell": {"a": 6.776, "b": 4.417, "c": 7.7}, "sites": [["Sc", "4c", 0.0042, 0.25, 0.2069], ["Rh", "4c", 0.3093, 0.25, 0.9189], ["Sb", "4c", 0.2085, 0.25, 0.5939]], "relaxed_in": "r²SCAN", "starting_structure": "a guess, made by putting other elements into a known structure and scaling its cell"}, "ground_state": {"method": "r²SCAN", "program": "dft", "energy_above_hull_meV_per_atom": 61, "magnetic_order": "none"}, "notes_on_the_results": {"notes": ["By Löwdin's projections, Sb's p orbital along the axis of Vzz holds 1.22 electrons, and the two across it 1.26 each on average. These counts move charge from anions to cations, so they compare only between sites with like neighbours, and to about 0.03 electron. In our tests an imbalance of under 0.2 electron followed the gradient poorly.", "At Sc and Rh, a coarser mesh of k-points may change the gradient by up to a quarter, or by 0.04 × 10²¹ V/m² where it is small.", "The remaining notes are on the crystal's structure and ground state.", "The crystal lies 61 meV per atom above another structure of this formula, one from OQMD in space group F-43m."]}, "run_times": {"this_property": ["r²SCAN single point with electric field gradients, 2 runs (12 atoms): 8 s (400 k-points) and 17 s (840 k-points) on 16 vCPUs (AMD EPYC).", "r²SCAN single point (12 atoms, 400 k-points): 11 s on 16 vCPUs (AMD EPYC).", "Together these used 9.6 vCPU-minutes."]}}